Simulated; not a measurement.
{"formula": "Na2MnTe2", "space_group": "Ibam", "property": "effective masses", "method": {"name": "r²SCAN+rVV10 without spin–orbit coupling or phonons, as the bare bands' conductivity masses, averaged over each edge's carriers at 300 K", "program": "The DFT code and BoltzTraP2 26.3.1", "known_error": "We have no test on magnets, whose masses depend strongly on the functional."}, "notes": ["A carrier's mass is the harmonic mean over directions.", "The distance to the next band is the least at one k-point, among the states within 0.1 eV of the edge.", "The masses are averaged over magnetic domains.", "Spin–orbit coupling on its heavy atoms can change the masses markedly.", "The moments are held in their order, which a real crystal may have lost at 300 K. Another order, even of nearly the same energy, can halve or double a heavy mass.", "The remaining notes are on the crystal's structure and ground state.", "Without a U, the gap in r²SCAN+rVV10 of a compound with moments on an open d shell can be several times too narrow.", "r²SCAN+rVV10 can choose the wrong magnetic order, or give one to a crystal that really has none."], "values": {"electron_mass_mₑ": 1.1, "electron_masses_by_direction_mₑ": {"along a": 0.99, "along b": 1.1, "along c": 1.2}, "electron_density_of_states_mass_mₑ": 1.0, "effective_density_of_conduction_states_at_300_K_per_cm3": 2.6e+19, "distance_to_the_next_conduction_band_of_its_spin_eV": 0.12, "hole_mass_mₑ": 2.5, "hole_masses_by_direction_mₑ": {"along c": 1.5, "along b": 2.5, "along a": 6.7}, "hole_density_of_states_mass_mₑ": 4.9, "effective_density_of_valence_states_at_300_K_per_cm3": 2.7e+20, "distance_to_the_next_valence_band_of_its_spin_eV": 0.0}, "structure": {"cell": {"a": 7.104, "b": 12.727, "c": 6.343}, "sites": [["Na", "8j", 0.1639, 0.3643, 0], ["Mn", "4a", 0, 0, 0.25], ["Te", "8j", 0.2217, 0.1197, 0]], "relaxed_in": "r²SCAN+rVV10", "starting_structure": "a calculated one from the Alexandria database"}, "ground_state": {"method": "r²SCAN+rVV10", "program": "dft", "energy_above_hull_meV_per_atom": 0, "magnetic_order": "antiferromagnetic"}, "notes_on_the_results": {"notes": ["The magnetic cell is twice as large as the crystal's primitive cell. That folds the bands, so the next band can be the same one, brought from another wavevector."]}, "run_times": {"this_property": ["r²SCAN+rVV10 single point with band energies, 7 runs (20 atoms, 100 k-points, spin-polarised): from 15 s (bands at 1 k-point) to 3.5 min (bands at 263 k-points) on 16 vCPUs, summing to 11 min.", "BoltzTraP2, band interpolation and Boltzmann transport (20 atoms, 26 bands, 571 irreducible k-points): 31 s on 4 vCPUs (AMD EPYC).", "Together these used 2.9 vCPU-hours."]}}